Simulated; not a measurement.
{"formula": "EuInGe2O7", "space_group": "C2", "property": "Mössbauer parameters", "of": {"nucleus": "151Eu"}, "method": {"name": "r²SCAN", "program": "dft", "known_error": "In our tests its isomer shifts missed 26 measured ones by 1.3 mm/s on average, of a range of 14."}, "notes": ["The parameters are for atoms at rest. Velocities are for the γ ray of 21.54 keV. The coupling is eQVzz, for the ground level's tabulated quadrupole moment Q of +903 mb (Stone, IAEA, INDC(NDS)-0833, 2021).", "The isomer shift is against EuF₃, from the density at the nucleus by a straight line that is fitted to the measured shifts of 26 sites. It spreads the shifts of Eu(II) about half as widely again as they are measured. For Eu(III) it has held only in oxides and a fluoride. Beside Cl and Br, r²SCAN left that ion partly divalent, and its shift 4 mm/s too low. We haven't compared this nucleus's calculated couplings with measured ones.", "Spin–orbit coupling is left out, which can move the gradients at and beside Eu and In. In our tests it moved some heavy elements' by next to nothing, and Bi's in Bi₂Se₃ by over half.", "The gradients are those of the magnetic state, whose order, uneven filling of the orbitals or slight distortion can give a site a gradient or an asymmetry that the structure's symmetry forbids.", "The line was fitted to shifts from −13.6 to +0.8 mm/s, so one outside that range may be further off.", "The remaining notes are on the crystal's structure and ground state.", "r²SCAN puts Eu's filled 4f levels too high, which narrows the gap of a compound of divalent Eu or closes it, and its volume can be 5% too small. It also binds trivalent Eu too weakly, by about 0.6 eV for each Eu atom beyond its usual error, in our test against measurement.", "Beside the open 4f shell of trivalent Ce, Eu or Yb, the gap in r²SCAN usually opens at the 4f levels, and was 4 to 8 times too narrow in our tests on five oxides.", "r²SCAN can choose the wrong magnetic order, or give one to a crystal that really has none."], "caution": "The crystal's structure or ground state is in some doubt; see the notes after the results.", "structure": {"cell": {"a": 6.975, "b": 9.017, "c": 4.871, "beta": 101.04}, "sites": [["Eu", "2a", 0, 0, 0], ["In", "2a", 0, 0.6079, 0], ["Ge", "4c", 0.2241, 0.2913, 0.4143], ["O", "2b", 0, 0.2329, 0.5], ["O", "4c", 0.1083, 0.7996, 0.2713], ["O", "4c", 0.2149, 0.4552, 0.2208], ["O", "4c", 0.2385, 0.6375, 0.7894]], "relaxed_in": "r²SCAN", "starting_structure": "a calculated one from the Alexandria database"}, "values": {"sites": {"Eu": {"isomer_shift_mm_per_s": 1.9, "quadrupole_coupling_mm_per_s": null}}}, "ground_state": {"method": "r²SCAN", "program": "dft", "energy_above_hull_meV_per_atom": 19, "magnetic_order": "ferromagnetic", "kind_of_order_is_decided_in_this_method": false}, "notes_on_the_results": {"notes": ["At Eu the calculation gives a quadrupole coupling eQVzz of +27.97 mm/s, from Vzz = +22.3 at 66° to its shortest bond (to O) and η = 0.94, with Vzz in 10²¹ V/m².", "No quadrupole coupling is given as a value, since the f shell isn't half full, and this calculation can't be relied on for which of its orbitals are filled.", "No hyperfine field is given, since in our tests at Eu and Gd its contact part was 3 to 8 times the whole measured field.", "The remaining notes are on the crystal's structure and ground state.", "Its Eu has a moment of about 6 μB, which marks it as trivalent, or nearly so. The real trivalent ion has no moment in its ground state, since its orbital moment, which is left out here, cancels its spin. r²SCAN also puts its one empty majority-spin 4f level at or just above the Fermi level, which closes any real gap or makes it far too narrow.", "The magnetic order is undecided, since the lowest states are too close to rank with confidence.", "The gap depends on the order: in r²SCAN and on the same k-points, another state, with opposed spins and no net moment, has a gap that is 0.10 eV wider."]}, "run_times": {"this_property": ["r²SCAN single point with electric field gradients (11 atoms, 288 k-points, spin-polarised): 81 s on 16 vCPUs (Intel Xeon)."]}}